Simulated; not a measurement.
{"formula": "GdPt2", "space_group": "Fd-3m", "property": "phonon-limited electrical resistivity", "method": {"name": "Harmonic phonons and their coupling to each spin's electrons by linear response in PBEsol, without spin–orbit coupling, and then the Boltzmann equation with the spins held in the ground state's order, whose result our own script scales to the converged plasma energies", "program": "dft", "known_error": "It leaves out magnons and disorder of the spins, and in our tests it gave 0.24 to 0.79 times the measured resistivities of seven magnets that are ordered at 300 K, and Fe's current a polarisation of 21%, against 77% measured in a film (arXiv:2412.20531), but no crystal in those tests has f electrons among its bands."}, "notes": ["The mesh of phonons stands for a supercell 13 Å wide.", "The current is shared between the spins by Ziman's formula, as if only phonons scattered, and no collision flipped a spin.", "Magnons and disorder of the spins are left out. They add to the resistivity and mix the two spins' currents, the more so the nearer the ordering temperature is, which isn't calculated here. PBEsol treats the f electrons of Gd as ordinary band electrons, which is wrong where they are nearly localised. Spin–orbit coupling, which mixes the spins, is left out too, and may matter with Pt.", "A magnet's phonons are interpolated plainly, with no correction from the mesh for the Fermi surface, which can put λ a fifth or more off.", "These numbers are for spins that are held in order, which can itself make directions differ. If the real crystal orders only below 300 K, or not at all, then at 300 K its current isn't polarised, and any disordered moments may scatter more than the phonons do.", "It's in PBEsol since we don't run r²SCAN's linear response on magnets.", "The remaining notes are on the crystal's structure and ground state.", "A real form can lie above another if it is made at high pressure or temperature. DFT can also misrank two forms, as r²SCAN puts rutile above anatase, and hcp Co above bcc.", "r²SCAN can choose the wrong magnetic order in a metal."], "caution": "Some of these results are doubtful; see the notes after them.", "values": {"resistivity_300K_microohm_cm": 38, "current_weighted_mean_free_path_300K_nm": 6.9, "currents_spin_polarisation_towards_the_majority_percent": 4, "carriers_by_spin": {"majority": {"plasma_energy_eV": 2.7, "states_at_fermi_level_per_eV_per_atom": 0.23, "electron_phonon_coupling_lambda": 0.41, "transport_electron_phonon_coupling": 0.44}, "minority": {"plasma_energy_eV": 1.6, "states_at_fermi_level_per_eV_per_atom": 0.14, "electron_phonon_coupling_lambda": 0.15, "transport_electron_phonon_coupling": 0.16}}}, "structure": {"origin_choice": 2, "cell": {"a": 7.676}, "sites": [["Gd", "8a", 0.125, 0.125, 0.125], ["Pt", "16d", 0.5, 0.5, 0.5]], "relaxed_in": "r²SCAN", "starting_structure": "a measured one from the Crystallography Open Database"}, "ground_state": {"method": "r²SCAN", "program": "dft", "energy_above_hull_meV_per_atom": 17, "magnetic_order": "ferromagnetic", "kind_of_order_is_decided_in_this_method": false}, "notes_on_the_results": {"notes": ["The values aren't for the structure given, but for the one to which it relaxes again in PBEsol, where its volume is 2.3% smaller. The moments within its atoms' spheres are 3% below the ground state's, and its net moment is 6.99 μB per formula unit, against the ground state's 7.14.", "Any mean free path isn't scaled to the converged plasma energies, and its convergence wasn't checked. With an eighth of the points on the mesh for the Fermi surface, the resistivity differs by 3%. For any spin that carries much of the current, the full mesh's density of states is within 3% of the converged one. The phonons' own mesh wasn't refined. At q = (0.5, 0.5, 0.5) in the reciprocal axes of the cell that is given, where a distortion would double the primitive cell, the phonons are merely interpolated, so an instability there could be missed.", "The remaining notes are on the crystal's structure and ground state.", "The crystal lies 17 meV per atom above another structure of this formula, one from our own calculations in space group Cmcm.", "The magnetic order is undecided, since the lowest states are too close to rank with confidence."]}, "run_times": {"this_property": ["PBEsol single point, 2 runs (6 atoms, spin-polarised): 9 s (9×9×9 k-mesh) and 10 s (5×5×5 k-mesh) on 4 vCPUs.", "PBEsol relaxation (6 atoms, 7×7×7 k-mesh, spin-polarised, 4 steps): 6 s on 4 vCPUs (AMD EPYC).", "PBEsol DFPT electron–phonon coupling with its ground state and Boltzmann resistivity (6 atoms, 432 k-points, 16-point q-mesh, 8,192-point fine k- and q-mesh, spin-polarised): 14 min on 60 vCPUs (Intel Xeon).", "Together these used 14 vCPU-hours."]}}